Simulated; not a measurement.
{"material": "amorphous Ta₆₂Cu₂₃Ir₈Pt₇", "nominal_atomic_percent": {"Cu": 23.0, "Ir": 8.0, "Pt": 7.0, "Ta": 62.0}, "how_its_cells_were_made": "The learned potential PET-MAD-S 1.6 cooled 6 melts of about 100 atoms (starting temperature 2500 to 3000 K) at 20 to 24 K/ps, with its pressure corrected to DFT's, to 45% of their starting temperature, and then to 300 K in a few ps. VASP, in r²SCAN at one k-point, without spin, then relaxed each glass's atoms and volume at 0 K. So fast a quench leaves more disorder than a real glass has, and the composition may really crystallise or unmix.", "cells": 6, "density": {"method": "The volume that VASP's r²SCAN gave after the learned potential's quench.", "known_error": "Against 31 measured amorphous metals it was 3% high on average, and its root-mean-square error in a change was 9%.", "g_per_cm3": 15.7}, "resistivity": {"method": "Calculated by the Kubo–Greenwood formula, in r²SCAN without spin, by our plane-wave PAW DFT code, at 500 eV on a shifted 3×3×3 mesh. The formula's delta function is broadened to a half-width of 0.1 eV at 1/e of its height. The cells' conductivities are averaged over the axes and then over the cells. The structure is VASP's relaxed one, with no thermal motion, so the temperature enters only by the Fermi function. Spin–orbit coupling, localisation beyond the cell, and a real sample's impurities, voids and surfaces are left out.", "known_error": "It narrowly missed our bar on 93 measured amorphous metals with under 40% of Mn, Fe and Co. It was about 10% low on average, and the root-mean-square error of the logarithm was 26% (32% among films), against 53% for one constant. By a split made afterwards, the 71 that are based on transition metals give 21% against 28%, with 83% of clearly different pairs in the right order, where our bar is 85%. All ten that measure over 300 µΩ cm came out at 0.4 to 0.7 of that. Only one of the 93 held nitrogen, and none was a boride or phosphide of an early transition metal.", "numerical_tests": "In tests on other cells, a 4×4×4 mesh moved seven resistivities by −2 to +7%. In PBEsol, 200 atoms moved three glasses' by about 1%, and raised a better conductor's by 19%. Our own sum on VASP's matrix elements agreed within 3% in three cells, in r²SCAN and PBEsol.", "cautions": ["Some of these results are doubtful; see the notes after them."], "at_300_k_microohm_cm": 162.0, "its_standard_error_over_the_cells": 3.0, "by_cell_microohm_cm": {"1": 173.0, "2": 170.0, "3": 154.0, "4": 152.0, "5": 160.0, "6": 165.0}, "at_other_broadenings_microohm_cm": {"0.05 eV": 166.0, "0.2 eV": 158.0, "0.4 eV": 154.0}, "notes_on_the_results": {"cautions": ["In cells 1 and 4, Bragg reflections are stronger than in most of our glasses, and such partial order can lower the resistivity.", "In cell 2, the program found no broadening at which the conductivity is level at 300 K.", "Among the checked alloys that were calculated at 100 to 200 µΩ cm, one constant did as well as this method (22%), so a small difference from another such alloy may not be real."]}}, "thermal_conductivity": {"method": "The electrons' part is from the same Kubo–Greenwood sums, in r²SCAN without spin, by our plane-wave PAW DFT code. The vibrations' part is by the harmonic theory of Allen and Feldman, in r²SCAN without spin, by our plane-wave PAW DFT code. That relaxed the atoms of cells 1 and 2 again, and found the force constants by perturbation theory, at 500 eV and Γ with the levels smeared by 0.2 eV. They were interpolated to 4×4×4 wavevectors, and the theory's delta function was given a standard deviation of 0.43 to 0.44 meV. The structure is frozen at every temperature. Anharmonicity and the long free paths of sound waves are left out.", "known_error": "It failed our check on 17 totals from laboratories, with a root-mean-square error of the logarithm of 44%, against 42% for a guess from one resistivity for all. Without one paper's three Fe–Sn films, whose values are indirect, those are 27 and 39%. By a split made afterwards, the seven non-magnetic ones, all bulk glasses of Zr or Pd, give 9 and 15%, but are too few to judge by. The electrons' part has the resistivity's error. In five non-magnetic glasses the vibrations' part was 0.4 to 0.8 of what the measured total leaves after the Wiedemann–Franz law. Only room temperature was compared.", "total_at_300_k_w_per_m_k": 5.05, "electrons_part_at_300_k_w_per_m_k": 4.53, "their_lorenz_number_v2_per_k2": 2.45e-08, "vibrations_part_at_300_k_w_per_m_k": 0.52, "total_by_temperature_w_per_m_k": {"100 K": 1.95, "150 K": 2.75, "200 K": 3.52, "250 K": 4.29, "300 K": 5.05, "400 K": 6.58, "500 K": 8.14, "600 K": 9.72}}, "thermopower": {"method": "The same Kubo–Greenwood sums, in r²SCAN without spin, by our plane-wave PAW DFT code.", "known_error": "It isn't converged in the mesh or the broadening, and halving or doubling that flipped its sign in about a third of 270 alloys. In three papers' nine glasses, eight of them based on Ca or Ga, its sign was right, and its root-mean-square error was 4 µV/K, against 6 for guessing zero. It didn't follow their changes with composition.", "at_300_k_microvolt_per_k": 2.0, "its_standard_error_over_the_cells": 1.0, "at_other_broadenings_microvolt_per_k": {"0.05 eV": 1.3, "0.2 eV": 2.7}}, "density_of_states": {"method": "Our sums over the same levels, in r²SCAN without spin, by our plane-wave PAW DFT code, each broadened by exp(−x²/s²) with s = 0.15 eV, and counting both spins.", "known_error": "It wasn't checked against measurements. A measured Sommerfeld coefficient is larger than the bare one, by the electrons' coupling to vibrations and spins.", "at_the_fermi_level_per_ev_and_atom": 0.7, "bare_sommerfeld_coefficient_mj_per_k2_and_mole_of_atoms": 1.7, "by_depth_below_the_fermi_level_per_ev_and_atom": {"0.5 eV": 0.86, "1 eV": 0.94, "1.5 eV": 0.96, "2 eV": 0.9, "2.5 eV": 1.02, "3 eV": 1.46, "3.5 eV": 1.62, "4 eV": 1.6, "4.5 eV": 1.25, "5 eV": 1.03, "5.5 eV": 0.9, "6 eV": 0.5, "6.5 eV": 0.23, "7 eV": 0.15, "7.5 eV": 0.11, "8 eV": 0.1}}, "thermodynamics": {"method": "Our harmonic sums over the modes of cells 1 and 2, in r²SCAN without spin, by our plane-wave PAW DFT code, at constant volume and with no part for electrons or spins.", "known_error": "They weren't checked against measurements. They leave out anharmonicity, expansion, the glass transition and the configurational entropy.", "heat_capacity_j_per_g_k": {"100 K": 0.117, "150 K": 0.138, "200 K": 0.147, "250 K": 0.151, "300 K": 0.154, "400 K": 0.156, "500 K": 0.158, "600 K": 0.158}, "vibrational_entropy_at_300_k_j_per_k_and_mole_of_atoms": 38.8, "zero_point_energy_mev_per_atom": 25.0}, "run_times": ["r²SCAN ground state and Kubo–Greenwood sums in our DFT code, 6 runs (99 to 101 atoms): 469 to 545 s each on 16 vCPUs (AMD EPYC).", "r²SCAN relaxation, perturbation theory and Allen–Feldman sums in our DFT code, 2 runs (99 to 101 atoms): 935 to 1,149 s each on 16 vCPUs (AMD EPYC)."]}